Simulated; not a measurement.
{"film": "amorphous Ga–Zn oxide (Ga:Zn = 1:5)", "defect": "one H in an oxygen vacancy", "method": "Plane-wave PAW DFT in VASP 6.6.1, with the potentials In_d, Ga_d_GW, Zn, O and H, at 450 eV, in a periodic amorphous cell of about 72 metal atoms, made self-consistent at the one k-point (¼, ¼, ¼). Each run begins with a rough one in PBEsol, which in a charged cell gives a BRMIX warning, as it starts from neutral atoms. Every run is a single point at a structure that r²SCAN relaxed in our DFT code, in a cell that a learned potential had quenched. A defect's structure is a minimum from a search about one site. It needn't be the lowest there, nor its charge the stable one. The cell has one defect for about 100 O, and a uniform background cancels any charge. Its O are matched to the perfect film's by the least movement, which also names any vacant site, and a distance from the defect is from the nearest of that site and its H. r²SCAN and LAK are meta-GGAs, and HSE06 is a screened hybrid. A hyperfine coupling, as ESR or ENDOR sees it, is between the cell's one unpaired electron and a nucleus, with the atoms at rest, scalar relativity and no spin–orbit coupling. It has an isotropic (Fermi contact) part and a dipolar one, and its principal values include both. The core's polarisation is included for O, and left out for the metals. The nuclear g-factors are 5.586 for ¹H, −0.758 for ¹⁷O, 1.231 for ¹¹⁵In, 1.344 for ⁶⁹Ga and 0.350 for ⁶⁷Zn, from PySCF's table. An atom's spin is that within its own sphere, so the atoms' spins add up to less than one, and H's small sphere holds only about 37% of a neutral H atom's. The spread is the share of the atoms over which the spin lies, by the participation ratio of their spins' sizes. The pattern's standard deviation is that in field of all the ESR lines together, resolved splittings included, from the couplings of all the cell's In, Ga and H, taken as those isotopes, over all directions, at a g of 2 and in a much greater field. It isn't one line's width, and where one nucleus gives most of it, ESR may see separate lines. In, Ga and Zn count as bonded to O within 2.65, 2.35 and 2.5 Å, and to H within 2.45, 2.2 and 2.25, and H to O within 1.3.", "film's_making": "The film is modelled by 7 cubic, periodic and stoichiometric cells of 150 atoms, with no surface and no hydrogen of their own. A learned potential cooled each from a melt, at 30 K/ps from 1,900 to 700 K, at no pressure. Most compositions were cooled more slowly, but those like this one then tend to crystallise. 1 more of this film's cells was dropped for beginning to crystallise. r²SCAN relaxed the cells to zero pressure, though a cube keeps a shear stress of about 1 GPa, and aged them: it put a vacancy (neutral, and +2) or a proton at each O, or a hydride beside each metal atom, relaxed, undid that and relaxed again, and kept any form that was over 0.04 eV lower with no O–O or metal–metal bond. A wider search can still find lower ones. A sputtered or ALD film isn't made so, and its structure may differ.", "known_errors": "Such a form is almost never the stable one, and many sites have none. Of about 2,100, 99% lay over the mean of the two neighbouring charges in HSE06, and a neutral H atom by 1.7 to 3.2 eV. In eight small radicals in r²SCAN, each element's largest principal values were on average within 3% of those of PySCF with all electrons. In another, whose spin lies in a p orbital of O, r²SCAN's isotropic part there was 50% too large, and HSE06's 4%. At a Zn with spin in its d shell, the core's term that is left out can exceed the isotropic coupling. In six defects' cells in r²SCAN, four k-points moved the largest isotropic coupling by at most 3%, though in three the gap closed, so a larger cell, which wasn't tried, might not hold the electron so. LAK's and HSE06's values are at r²SCAN's structure, and would differ at their own. No second code has repeated a film.", "lab_check": "Against the largest principal values at ten nuclei, of interstitial Zn in ZnSe, H in CaF₂, muonium in MgO and the radicals ZnH, GaO and InO, HSE06's median miss was 5%, with eight within 30%, which passes our bars of 15% and three quarters. r²SCAN's was 5%, and LAK's 6%. But the only Ga and In among them, in GaO and InO, were 46 and 68% too small in HSE06, 30 and 44% in r²SCAN, and 10 and 12% in LAK. We found no measured coupling of a vacancy, or in a film.", "series": "Hyperfine couplings: single H atoms in oxygen vacancies in amorphous Ga–Zn oxide (Ga:Zn = 1:5)", "cell": {"name": "cell 4, site 130, from a later search", "atoms_with_no_defect": "Ga12 Zn60 O78", "side_Å": 12.46, "film's_density_g/cm³": 5.27}, "charge": "0", "hydrogen_is": "H on metal", "metals_about_the_vacant_site_in_the_perfect_film": "GaZn3", "atoms_within_4_Å_of_the_defect_or_described_below,_by_their_numbers_in_this_cell,_xyz_in_Å": "the vacant site: -0.12 -0.61 0.14; H 149: 0.00 0.00 0.00; Zn 18: -0.20 -0.81 -1.43; Zn 70: -0.41 1.60 0.69; Ga 6: -1.19 -2.01 0.74; O 81: 0.44 -2.26 1.62; Zn 52: 2.07 -1.37 0.47; O 109: 1.15 2.40 -0.14; O 106: 2.47 -0.19 -1.01; Ga 8: 1.67 1.42 -1.59; O 100: 0.36 0.60 -2.64; O 134: -2.31 1.68 0.14; O 82: -0.54 1.36 2.62; O 131: -0.37 -2.45 -2.27; O 114: -2.39 -1.81 2.16; O 74: 2.59 -0.89 2.27; O 87: 2.06 -3.34 -0.30; O 119: -2.01 -3.62 0.32; Ga 11: 1.43 -2.02 3.25; Zn 17: -3.77 -0.68 1.54; Zn 56: 0.91 -3.84 -1.89; Zn 54: 1.35 -4.12 1.31; Zn 28: -2.91 -3.93 2.07", "about_this_form": ["In r²SCAN this form's highest filled level lies over the conduction edge or within 0.3 eV of it, so in a larger cell the band may take its electrons."], "electrons": "one more than O²⁻, OH⁻, H⁻ and H₂ need", "spin's_spread": {"r²SCAN": 0.04, "LAK": 0.038, "HSE06": 0.033}, "atom_with_the_most_spin_in_its_sphere": {"r²SCAN": "Ga 6", "LAK": "Ga 6", "HSE06": "Ga 6"}, "nuclei,_which_are_any_H_and_the_atoms_with_the_most_spin_or_contact_density": [{"nucleus": "¹H of atom 149", "neighbours_(and_how_many_O_each_metal_has)": "Zn at 1.65 Å (2 O), Zn at 1.79 Å (3 O); nearest O at 2.67 and 2.68 Å", "spin_in_s,_p_and_d": {"r²SCAN": "0.052 0.001 0.000", "LAK": "0.052 0.001 0.000", "HSE06": "0.052 0.001 0.000"}, "isotropic_coupling_MHz": {"r²SCAN": 210, "LAK": 206, "HSE06": 203}, "principal_values_MHz": {"r²SCAN": [205, 207, 216], "LAK": [201, 203, 213], "HSE06": [198, 200, 211]}}, {"nucleus": "⁶⁹Ga of atom 6", "neighbours": "O at 1.86, 1.87 and 1.88 Å; nearest metal Zn at 2.68 Å", "from_the_defect_Å": 1.86, "in_the_perfect_film": "O at 1.83, 1.84, 1.85 and 1.86 Å; nearest metal Zn at 2.84 Å", "moved_from_there_Å": 0.35, "spin_in_s,_p_and_d": {"r²SCAN": "0.131 0.102 0.001", "LAK": "0.142 0.108 -0.001", "HSE06": "0.146 0.111 0.004"}, "isotropic_coupling_MHz": {"r²SCAN": 2582, "LAK": 2822, "HSE06": 2855}, "principal_values_MHz": {"r²SCAN": [2519, 2522, 2704], "LAK": [2751, 2755, 2959], "HSE06": [2785, 2788, 2992]}}, {"nucleus": "¹⁷O of atom 119", "neighbours_(and_how_many_O_each_metal_has)": "Ga at 1.81 Å (4 O), Ga at 1.86 Å (3 O), Zn at 1.98 Å (4 O)", "from_the_defect_Å": 3.56, "in_the_perfect_film": "Ga at 1.83 Å (4 O), Ga at 1.86 Å (4 O), Zn at 2.01 Å (4 O)", "moved_from_there_Å": 0.29, "spin_in_s,_p_and_d": {"r²SCAN": "0.007 0.046 0.000", "LAK": "0.007 0.051 0.000", "HSE06": "0.008 0.048 0.000"}, "isotropic_coupling_MHz": {"r²SCAN": -65.7, "LAK": -66.3, "HSE06": -66.3}, "principal_values_MHz": {"r²SCAN": [-55.9, -56.4, -84.9], "LAK": [-56.3, -56.9, -85.7], "HSE06": [-55.6, -56.5, -86.7]}}, {"nucleus": "¹⁷O of atom 131", "neighbours_(and_how_many_O_each_metal_has)": "Zn at 1.86 Å (2 O), Zn at 1.92 Å (4 O), Zn at 1.92 Å (4 O)", "from_the_defect_Å": 3.04, "in_the_perfect_film": "Zn at 1.84 Å (4 O), Zn at 1.92 Å (4 O), Zn at 1.92 Å (4 O)", "moved_from_there_Å": 0.17, "spin_in_s,_p_and_d": {"r²SCAN": "0.006 0.037 0.000", "LAK": "0.006 0.042 0.000", "HSE06": "0.006 0.037 0.000"}, "isotropic_coupling_MHz": {"r²SCAN": -55.8, "LAK": -57.5, "HSE06": -54.3}, "principal_values_MHz": {"r²SCAN": [-48.3, -48.4, -70.6], "LAK": [-49.8, -50.2, -72.6], "HSE06": [-46.6, -46.8, -69.7]}}, {"nucleus": "⁶⁷Zn of atom 18", "neighbours": "O at 1.86 and 1.94 Å; H at 1.65 Å; nearest metal Ga at 2.68 Å", "from_the_defect_Å": 1.58, "in_the_perfect_film": "O at 1.84, 1.88, 1.96 and 2.46 Å; nearest metal Ga at 2.85 Å", "moved_from_there_Å": 0.45, "spin_in_s,_p_and_d": {"r²SCAN": "-0.008 0.006 0.036", "LAK": "-0.011 0.005 0.037", "HSE06": "-0.007 0.009 0.034"}, "isotropic_coupling_MHz": {"r²SCAN": -37.2, "LAK": -48.0, "HSE06": -35.5}, "principal_values_MHz": {"r²SCAN": [-30.5, -35.8, -45.5], "LAK": [-41.0, -46.8, -56.2], "HSE06": [-28.2, -34.5, -43.8]}}, {"nucleus": "⁶⁷Zn of atom 70", "neighbours": "O at 1.94, 1.95 and 1.97 Å; H at 1.79 Å; nearest metal Zn at 3.04 Å", "from_the_defect_Å": 1.79, "in_the_perfect_film": "O at 1.96, 1.97, 2.00 and 2.06 Å; nearest metal Zn at 3.11 Å", "moved_from_there_Å": 0.25, "spin_in_s,_p_and_d": {"r²SCAN": "0.007 0.014 0.009", "LAK": "0.007 0.014 0.008", "HSE06": "0.008 0.014 0.008"}, "isotropic_coupling_MHz": {"r²SCAN": 32.6, "LAK": 31.2, "HSE06": 33.2}, "principal_values_MHz": {"r²SCAN": [28.2, 29.9, 39.5], "LAK": [27.0, 28.5, 38.2], "HSE06": [29.1, 30.6, 40.0]}}, {"nucleus": "⁶⁷Zn of atom 28", "neighbours": "O at 1.91, 1.96, 1.98 and 2.19 Å; nearest metal Zn at 2.87 Å", "from_the_defect_Å": 4.74, "in_the_perfect_film": "O at 1.91, 1.96, 2.01 and 2.23 Å; nearest metal Ga at 2.84 Å", "moved_from_there_Å": 0.09, "spin_in_s,_p_and_d": {"r²SCAN": "0.003 0.001 0.003", "LAK": "0.002 0.000 0.003", "HSE06": "0.003 0.000 0.002"}, "isotropic_coupling_MHz": {"r²SCAN": 13.4, "LAK": 10.8, "HSE06": 11.1}, "principal_values_MHz": {"r²SCAN": [12.8, 13.5, 14.0], "LAK": [10.2, 10.9, 11.4], "HSE06": [10.6, 11.2, 11.6]}}], "ESR_pattern's_standard_deviation_mT": {"whole": {"r²SCAN": 103.3, "LAK": 112.8, "HSE06": 114.2}, "without_the_nucleus_that_adds_most": {"r²SCAN": 4.2, "LAK": 4.0, "HSE06": 4.0}}, "run_times": ["r²SCAN single point with spin, and hyperfine couplings, in VASP (150 atoms): 951 s on 16 vCPUs (AMD EPYC).", "LAK single point with spin, and hyperfine couplings, in VASP (150 atoms): 1,608 s on 16 vCPUs (Intel Xeon).", "HSE06 single point with spin, and hyperfine couplings, in VASP (150 atoms): 3,229 s on 32 vCPUs (Intel Xeon)."]}